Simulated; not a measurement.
{"property": "XPS core-level shifts at a defect", "host": "In₀.₅Ga₀.₅As, with In and Ga in alternate (001) planes (the real alloy is mostly random)", "formula": "InGaAs2", "space_group": "P-4m2", "defect": "Si on a site of Ga next to Zn on a site of Ga", "symbol": "Si_Ga–Zn_Ga(0)", "charge": 0, "series": ["Core-level shifts of Si in In₀.₅Ga₀.₅As, with In and Ga in alternate (001) planes (the real alloy is mostly random)", "Core-level shifts of Zn in In₀.₅Ga₀.₅As, with In and Ga in alternate (001) planes (the real alloy is mostly random)", "Core-level shifts of the host's atoms around a guest on a site of Ga next to Zn on a site of Ga in In₀.₅Ga₀.₅As, with In and Ga in alternate (001) planes (the real alloy is mostly random)"], "method": "Every value is calculated by DFT, and not measured, in the plane-wave PAW program VASP 6.6.1. The cell has 216 sites, on a lattice from r²SCAN in our DFT code, with one mean-value k-point, a cutoff of 410 eV, a finer grid for the density than usual and the PAW files As_GW, Ga_GW, In, Si_GW and Zn. The start is the lowest state of this charge in an earlier search of many sites, shapes and spins, in r²SCAN and HSE06. Its relaxation is in the meta-GGA r²SCAN, as a closed shell. That state's bonds, charges and core levels are used to choose at most three atoms, within 5.5 Å of the defect. On that structure, r²SCAN, the screened hybrid HSE06 and the GGA PBEsol give each one's binding energy as the difference of two total energies (ΔSCF), without and with a whole core hole. Its electron leaves the cell, the valence electrons relax, and the atoms and the other core electrons are held. The hole has no spin, and there is no spin–orbit coupling. Such an energy holds a constant of the PAW file, so only its shift is given, from a reference in the same supercell. Our own code aligns each cell with the perfect one by its far atoms' core levels, and takes out the potential of a charged defect's images, as Kumagai and Oba's point charges (Phys. Rev. B 89, 195205) in the crystal's calculated static permittivity. Bader charges are from critic2, with the smooth valence density summed in the whole density's basins, so they can differ from all-electron ones. The warm-ups start from neutral atoms' density, which in a charged cell draws a harmless warning from VASP's mixer (BRMIX).", "definitions": "A positive shift is to a higher binding energy. It's that between two peaks of one sample, with one Fermi level, in the limit of few defects. A defect that moves the Fermi level also moves all the peaks together, which isn't counted. A charged defect's own potential is counted, with no screening by free carriers or by a nearby defect of the other sign. The initial-state part is from the Kohn–Sham core level in the ground state, and the screening part is the rest, which is negative where the electrons screen the hole better than at the reference. The final state is the one that an SCF with a closed shell reached, and there are no satellites, widths or intensities. Few atoms lie beside a dilute defect, so a shift doesn't show that its peak could be seen. A small v is a vacancy.", "lab_check": "This method missed its lab check, whose mark was a mean miss of 25%. On 36 shifts of a host's atom with one or two known bonds changed, r²SCAN's mean miss was 0.63 eV, or 56% of the measured shifts' mean size (59% in HSE06 and 52% in PBEsol). Of the 34 that were measured at 0.3 eV or more, it gave 33 the right sign and 1 almost no shift, but it gave the smaller shift of Si–H in silicon the wrong sign. All are lines of O, C, Si, Ge or As, so no metal's line was checked, and none was measured at a lone defect in a bulk crystal. They are of the same bond at a surface, at an interface or in a film, where its strain, screening and charge differ. Our shift was too large in 13 of the 14 where our defect was charged (mostly O–H), and too small in 15 of the 22 where it was neutral. On 6 shifts between two forms of a guest, mostly in heavily doped or implanted samples, r²SCAN's mean miss was 2.55 eV (89%), with every sign right. Most of that miss is from two shifts in SiO₂ between forms of opposite charge, which it made about 2.5 times too large.", "known_error": "In our tests in r²SCAN, a cell about twice as large moved 35 shifts at 16 charged defects by a mean 0.02 eV (1.5% of their mean size) and at most 0.08, and 12 shifts at 6 neutral ones by a mean 0.04 eV (6%) and at most 0.15, at a deep defect in silicon. A cutoff of 600 eV with harder PAW files for the light elements moved 20 shifts by a mean 0.01 eV (0.7%). Like atoms' core levels in the perfect cells differ by up to 0.04 eV, and mostly by under 0.01, so a shift of under 0.1 eV means little. Searching 61 defects again, with three times the random moves, found a lower state at 7 of their 183 stable charges (4%).", "notes": ["With one k-point, atoms that should be alike beside a deep defect in silicon can differ in their places and shifts, and the most shifted of them is the one given. This host's narrow gap probably gives it the same error.", "In our tests on a few gas molecules, the frozen core of this PAW file for Si made Si 2p shifts about 10% larger than all-electron ΔSCF's in PySCF with bonds to F or Cl, and about 20% with bonds to O.", "This PAW file for As freezes the shallow 3d shell that holds the hole, which can put its shifts off, above all beside O or F. "], "lines": [{"line": "Si 2p", "atom": "Si1", "which": "the defect's own Si", "neighbours_in_r²SCAN": "4 As at 2.37 to 2.41 Å", "Bader_charge_in_r²SCAN_e": 1.16, "against": "the line of Si_Ga(+1) in the same crystal", "shift_eV": {"r²SCAN": -0.26, "HSE06": -0.27, "PBEsol": -0.25}, "agreement_between_methods": "The three methods agree on the sign. They span 0.02 eV, or 8% of their mean size.", "parts_in_r²SCAN_eV": {"initial_state": -0.27, "screening": 0.01}, "alignment_and_images_included_in_r²SCAN_eV": -0.17, "reference_sites_in_r²SCAN": [{"neighbours": "4 As at 2.40 Å", "Bader_charge_e": 1.15}]}, {"line": "Zn 2p", "atom": "Zn2", "which": "the defect's own Zn", "neighbours_in_r²SCAN": "4 As at 2.46 to 2.53 Å", "Bader_charge_in_r²SCAN_e": 0.58, "against": "the line of Zn_Ga(-1) in the same crystal", "shift_eV": {"r²SCAN": 0.28, "HSE06": 0.29, "PBEsol": 0.26}, "agreement_between_methods": "The three methods agree on the sign. They span 0.03 eV, or 11% of their mean size.", "parts_in_r²SCAN_eV": {"initial_state": 0.26, "screening": 0.02}, "alignment_and_images_included_in_r²SCAN_eV": 0.16, "reference_sites_in_r²SCAN": [{"neighbours": "4 As at 2.47 Å", "Bader_charge_e": 0.58}]}, {"line": "As 3d", "atom": "As3", "which": "the As whose bonds the defect changes most, or one of several such, which is on or near a site of its own, 2.4 Å from the nearest part of the defect", "neighbours_in_r²SCAN": "1 Si at 2.37 Å, 1 Zn at 2.53 Å and 2 In at 2.64 Å", "Bader_charge_in_r²SCAN_e": -0.79, "against": "the line of As in the perfect crystal", "shift_eV": {"r²SCAN": 0.08, "HSE06": 0.08, "PBEsol": 0.07}, "agreement_between_methods": "The three methods agree that it's within 0.1 eV of zero. They span 0.01 eV.", "parts_in_r²SCAN_eV": {"initial_state": 0.04, "screening": 0.04}, "alignment_and_images_included_in_r²SCAN_eV": -0.01, "reference_sites_in_r²SCAN": [{"neighbours": "2 Ga at 2.48 Å and 2 In at 2.63 Å", "Bader_charge_e": -0.69}]}], "structure_in_r²SCAN": {"shape": "One Si lies on a 4-fold site of Ga, with 4 As at 2.37 to 2.41 Å. One Zn lies on a 4-fold site of Ga, with 4 As at 2.46 to 2.53 Å. Those two atoms are 4.16 Å apart.", "largest_force_eV_per_Å": 0.03, "triplet_above_the_closed_shell_at_this_structure_and_k_point_eV": 1.18, "nearest_and_most_shifted_atoms": {"columns": "atom, x, y and z (Å from the defect's middle), Bader charge (e), and initial-state shift (eV; As 3d, Ga 2p, In 3d, Si 2p and Zn 2p) from its own site in the perfect crystal, or for one of the defect's own atoms from its reference. The initial-state shifts of Ga and In are rough here, with the d shell frozen, which has moved them by up to 0.6 eV, or more than their size", "rows": ["Si1 -2.077 0.003 -0.032 +1.16 -0.27", "Zn2 2.078 -0.003 0.032 +0.58 +0.26", "As3 -0.073 0.008 -1.298 -0.79 +0.04", "As4 -4.101 0.007 -1.328 -0.78 +0.34", "As5 -2.063 -1.997 1.313 -0.78 +0.31", "As6 -2.063 2.005 1.313 -0.77 +0.30", "As7 2.091 -2.085 1.335 -0.70 -0.29", "As8 2.091 2.089 1.332 -0.70 -0.28", "As9 4.139 0.010 -1.338 -0.70 -0.31", "In10 0.056 -2.057 2.942 +0.70 +0.02", "In11 0.056 2.073 2.941 +0.70 +0.02", "In12 -0.027 -2.055 -2.946 +0.71 +0.04", "In13 -0.028 2.072 -2.947 +0.71 +0.04", "In14 4.141 -2.084 2.945 +0.70 -0.11", "Ga15 -2.062 4.140 -0.042 +0.68 +0.12", "Ga16 -2.062 -4.134 -0.043 +0.68 +0.12", "Ga17 -6.221 0.004 0.033 +0.68 +0.13", "In18 -4.118 2.101 -2.971 +0.71 +0.13"]}, "references": {"Si_Ga(+1)": "One Si lies on a 4-fold site of Ga, with 4 As at 2.40 Å.", "Zn_Ga(-1)": "One Zn lies on a 4-fold site of Ga, with 4 As at 2.47 Å."}, "primitive_cell_Å": ["4.1530 0.0000 0.0000", "0.0000 4.1530 0.0000", "0.0000 0.0000 5.9224"], "supercell_matrix": [[3, -3, 0], [3, 3, 0], [0, 0, 3]], "nearest_image_Å": 17.6}, "run_times": ["r²SCAN relaxation in VASP, with core levels and a triplet's single point, 3 runs (216 atoms): 1,536 to 2,156 s each on 16 vCPUs (AMD EPYC).", "r²SCAN relaxation of the perfect cell in VASP, with core levels (216 atoms): 1,506 s on 16 vCPUs (AMD EPYC).", "r²SCAN single point in VASP, and its Bader charges in critic2, 4 runs (216 atoms): 931 to 1,458 s each on 16 vCPUs (AMD EPYC, Intel Xeon).", "r²SCAN single points without a core hole and with each, in VASP, from a semilocal warm-up, 4 runs (216 atoms): 1,099 to 2,539 s each on 16 vCPUs (AMD EPYC, Intel Xeon).", "HSE06 single point without a core hole, in VASP, from a semilocal warm-up, 4 runs (216 atoms): 2,201 to 3,449 s each on 16 vCPUs (AMD EPYC, Intel Xeon).", "HSE06 single point with a core hole, in VASP, from a semilocal warm-up, 6 runs (216 atoms): 2,101 to 3,953 s each on 16 vCPUs (AMD EPYC, Intel Xeon).", "PBEsol single points without a core hole and with each, in VASP, from a semilocal warm-up, 4 runs (216 atoms): 422 to 1,661 s each on 16 vCPUs (AMD EPYC, Intel Xeon).", "PBEsol single point without a core hole, in VASP, from a semilocal warm-up (216 atoms): 262 s on 16 vCPUs (AMD EPYC)."]}